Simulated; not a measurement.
{"property": "capture of carriers at a defect's level", "host": "rutile GeO₂", "formula": "GeO2", "space_group": "P4_2/mnm", "defect": "Ni on a site of Ge", "symbol": "Ni_Ge", "level": "(-1/-2)", "series": ["Capture at the levels of Ni_Ge in rutile GeO₂", "Capture at the (-1/-2) level of Ni_Ge in rutile GeO₂, alone and with a neighbouring defect", "Capture at the (-1/-2) level of defects on a site of Ge in rutile GeO₂", "Capture at the (-1/-2) level of Ni on a cation's site, in several hosts"], "method": "Every value is calculated by DFT, and not measured, in our plane-wave PAW DFT code. Each is under its method's name: the screened hybrid HSE06; DD-r²SCAN, which is r²SCAN with a share of 1/ε∞ = 0.249 of unscreened exact exchange; the middle-range hybrid HISS; or plain r²SCAN, whose gap is too narrow. The cell has 144 sites, on r²SCAN's lattice, with one mean-value k-point and smooth cutoffs centred on 510 eV (HSE06 and HISS) and 540 eV (DD-r²SCAN and r²SCAN). Each charge's start came from a search of many sites, shapes and spins in r²SCAN and HSE06. HSE06 relaxed those starts. To find two states that a downhill path joins, one charge's structure is then given the other charge and relaxed. Each method relaxed both states at those spins, and followed each along the line through the minima, with closed shells kept unpolarised. Lower electronic states were searched for at both minima's structures, and not at the other points. The points take a looser SCF tolerance than the default, which moved a test's energy by under 0.2 meV. Where the carrier leaves its orbital on the defect, the difference of the two curves is extended as a straight line. Levels have Kumagai and Oba's correction (Phys. Rev. B 89, 195205), and count from that method's own band edges. The ions beyond the cell are added, as a second vibration that a point charge displaces, to the relaxation energies, Huang–Rhys factors, light, barriers and cross-sections. Cross-sections follow Alkauskas, Yan and Van de Walle (Phys. Rev. B 90, 075202), on each method's anharmonic curves. All take HSE06's electron–phonon coupling with the bands within 26 meV of the edge, uncorrected for the cell's charge, and a point charge's Sommerfeld factor at HSE06's harmonic mean mass. That analysis is by our own code. There is no spin–orbit coupling, dispersion term, vibrational entropy or narrowing of the gap by vibrations.", "lab_check": {"result": "This kind missed most of the marks that were set before it was compared with measurements. Only its levels passed. The figures are HSE06's, mostly for Si, Ge and GaN, and no gate oxide or silicon nitride was checked.", "levels": "Passed in HSE06 and DD-r²SCAN, and missed in the other two. 55 of 57 were found, and missed by 0.13 eV on average (10% of the gap), and by up to 0.67. DD-r²SCAN's missed by 0.13, HISS's by 0.18 and r²SCAN's by 0.28. Differences within a host missed by 0.14 eV, which is 90% of their mean size, though those over 0.2 eV had the right sign in 93% of pairs. The only three in oxides (Ga₂O₃ and ZnO) were all about 0.4 eV too shallow (34 to 71% of their depth). HSE06's gaps of GaN and AlN are 8% too narrow, and the other hybrids' 5 to 16% too wide. Oxides' gaps may be further off.", "relaxation_energies": "Missed. 20 were too large by 0.17 eV on average (53% of the measured mean), as an offset and not a factor, and the other hybrids' were larger still. In GaN about 0.07 eV of that comes from how the measured ones are defined. Changes within a host were good to 28%, and those over 0.1 eV had the right sign in 96% of pairs. Ten phonon energies were 37% too low, largely as they leave out the ions beyond the cell.", "light": "Missed. All 16 energies were too low, by 0.45 eV on average (17%; DD-r²SCAN's missed by 12% and HISS's by 11%) and by up to 1.3 in ZnO, though changes over 0.2 eV within a host all had the right sign. Ten widths in GaN were within 11% on average, but their order was unreliable.", "cross_sections": "Missed badly. 30 of 44 got a value. The 16 that release under three times their relaxation energy were off by a median factor of 10, and by up to 10⁵. The other 14 were off by a median factor of about 6,000, and by up to 10¹⁰ or more, nearly all too low, as were all 7 at attractive centres.", "barriers": "Missed. The cross-sections' own had a value for only 11, which missed by 0.02 eV on average, or as much as their size. Of the 16 classical barriers on the curves, 8 were under 0.1 eV, and the rest were 0.12 to 2.3 eV. So a high barrier or a small cross-section here doesn't show that the real capture is slow."}, "known_error": "A random sample, of 69 levels of 25 defects, was repeated in HSE06 in a cell about twice as large, at one k-point. In gaps over 2 eV the levels moved by 0.3% of the gap on average, the relaxation energies by 1.5% of their mean and the barriers by 5% of theirs. In narrower gaps those were 1.3%, 7% and 27%, the last mostly in a few cases. Cross-sections typically moved under twofold, but at worst by over 10⁵ (in Ge). By the later, fuller set of those repeats, about one in nine distances between the minima, and one in seven Huang–Rhys factors, moved by 10% or more. Searching 26 crossings in all coordinates changed their barriers by about 20% of their mean, and lowered 5 by over 0.1 eV. In a small cell, VASP's HSE06 repeated 172 sums of the two relaxation energies to 0.3% of their mean in the wider gaps, and to 0.5% in the narrower. In one more it ended in another electronic state, and was 55% higher. A barrier that rests on an extended curve is rough. Searching 47 defects again, with three times the random moves, found a state that was over 0.1 eV lower at 5 of their 154 stable charges (3%), all in oxides.", "definitions": "Q is the mass-weighted distance along the straight line from the higher charge's minimum (x = 0) to the lower's (x = 1). A charge's relaxation energy is its energy at the other's structure above its own minimum. Its phonon energy is from the cell's curvature along Q about that minimum, and its Huang–Rhys factor counts the phonons in its relaxation. A barrier on the curves is the least classical energy at which the two states meet, with the carrier at its band's edge. Tunnelling or a crossing off the line can make a real activation energy far lower, and a repulsive centre's field adds to it. Marcus's is (released − λ)²/4λ, for the mean relaxation energy λ, where the two are within twofold. A capture is inverted if it releases more than the final charge's relaxation energy. Light's energies are vertical ones, between the level and that band's edge. They're given where they lie in the gap and both charges keep the carrier on the defect, and don't show that it glows. A width is at half height, for a Gaussian. It takes one vibration along the line for all those in the cell, and so is narrower than they would give wherever soft and stiff ones both take part. A cross-section is for direct capture by many phonons alone, into one final structure, and is the coefficient over √(3kT/m), with the density-of-states mass. It leaves out capture through excited or hydrogen-like states, other vibrations, Auger capture and light, so a real one can be far larger. The carrier is taken to be in its band, though many oxides trap holes by themselves. A host's atom between the sites, with an empty site beside it, has sometimes just swung aside by about 1 Å, with its bonds whole. A small v is a vacancy.", "notes_with_values_in_HSE06_unless_they_name_another_method": ["Some of these results are doubtful; see the notes after them."], "band_gap_eV": {"HSE06": 3.77, "DD-r²SCAN": 5.0, "HISS": 5.04, "r²SCAN": 2.5}, "level_above_valence_band_eV": {"HSE06": 2.2, "DD-r²SCAN": 2.42, "HISS": 2.51, "r²SCAN": 1.76}, "distance_between_the_minima_u½Å": {"HSE06": 1.18, "DD-r²SCAN": 1.2, "HISS": 1.25, "r²SCAN": 1.09}, "longest_move_of_an_atom_Å": {"HSE06": 0.11, "DD-r²SCAN": 0.11, "HISS": 0.12, "r²SCAN": 0.1}, "part_of_each_relaxation_energy_from_ions_beyond_the_cell_eV": 0.32, "states": [{"charge": -1, "net_spin_μB": 1, "structure_in_HSE06": "One Ni lies on a 6-fold site of Ge, with 6 O at 1.88 to 2.00 Å.", "relaxation_energy_eV": {"HSE06": 1.04, "DD-r²SCAN": 1.06, "HISS": 1.16, "r²SCAN": 0.89}, "phonon_energy_meV": {"HSE06": 68, "DD-r²SCAN": 68, "HISS": 70, "r²SCAN": 65}, "Huang_Rhys_factor": {"HSE06": 14.0, "DD-r²SCAN": 14.0, "HISS": 15.0, "r²SCAN": 12.0}}, {"charge": -2, "net_spin_μB": 2, "structure_in_HSE06": "One Ni lies on a 6-fold site of Ge, with 6 O at 1.99 to 2.01 Å.", "relaxation_energy_eV": {"HSE06": 1.1, "DD-r²SCAN": 1.15, "HISS": 1.23, "r²SCAN": 0.94}, "phonon_energy_meV": {"HSE06": 66, "DD-r²SCAN": 67, "HISS": 68, "r²SCAN": 65}, "Huang_Rhys_factor": {"HSE06": 15.0, "DD-r²SCAN": 16.0, "HISS": 17.0, "r²SCAN": 13.0}}], "electron_capture": {"reaction": "Ni_Ge(-1) + e⁻ → Ni_Ge(-2)", "centre": "repulsive", "energy_released_eV": {"HSE06": 1.57, "DD-r²SCAN": 2.58, "HISS": 2.53, "r²SCAN": 0.74}, "barrier_on_the_curves_eV": {"HSE06": 0.05, "r²SCAN": 0.01}, "Marcus's_barrier_eV": {"HSE06": 0.06, "DD-r²SCAN": 0.49, "HISS": 0.37, "r²SCAN": 0.01}, "emitted_light_eV": {"HSE06": 0.48, "DD-r²SCAN": 1.43, "HISS": 1.3}, "its_width_at_0_K_eV": {"DD-r²SCAN": 0.71, "HISS": 0.73}, "absorbed_light_that_frees_the_carrier_eV": {"HSE06": 2.61, "DD-r²SCAN": 3.64, "HISS": 3.69, "r²SCAN": 1.64}, "doubts_on_the_cross_section": "The coupling along the line is very weak, as it is where symmetry forbids it, so other vibrations, or a band just past the edge, may carry the capture. With the coupling at Ni_Ge(-1) instead, HSE06 gives 1.2e-22 cm².", "direct_multiphonon_cross_section_at_300_K_cm²": {"HSE06": 9.2e-24, "DD-r²SCAN": "under 1e-24", "HISS": "under 1e-24", "r²SCAN": 1.4e-23}, "in_HSE06": {"coupling_eV_per_u½Å": 0.0, "coupling_taken_at": "Ni_Ge(-2)", "Sommerfeld_factor_at_300_K": 0.049, "coefficient_at_300_K_cm³_per_s": 2.1e-16, "cross_section_cm²": {"150 K": 3.8e-24, "450 K": 1.4e-23}, "its_activation_energy_near_300_K_eV": 0.03}}, "hole_capture": {"reaction": "Ni_Ge(-2) + h⁺ → Ni_Ge(-1)", "centre": "attractive", "energy_released_eV": {"HSE06": 2.2, "DD-r²SCAN": 2.42, "HISS": 2.51, "r²SCAN": 1.76}, "barrier_rests_on_an_extended_curve_in": "HSE06, DD-r²SCAN and HISS", "Marcus's_barrier_eV": {"HSE06": 0.3, "DD-r²SCAN": 0.39, "HISS": 0.36, "r²SCAN": 0.19}, "emitted_light_eV": {"HSE06": 1.16, "DD-r²SCAN": 1.36, "HISS": 1.35, "r²SCAN": 0.87}, "its_width_at_0_K_eV": {"HSE06": 0.63, "DD-r²SCAN": 0.63, "HISS": 0.67, "r²SCAN": 0.59}, "absorbed_light_that_frees_the_carrier_eV": {"HSE06": 3.29, "DD-r²SCAN": 3.57, "HISS": 3.74}, "doubts_on_the_cross_section": "The coupling along the line is very weak, as it is where symmetry forbids it, so other vibrations, or a band just past the edge, may carry the capture. An attractive centre often captures much faster through its hydrogen-like states.", "direct_multiphonon_cross_section_at_300_K_cm²": {"HSE06": 9.1e-23, "DD-r²SCAN": 9e-24, "HISS": 2.4e-23, "r²SCAN": 7.6e-22}, "its_range_among_the_hybrids_in_decades": 1.0, "in_HSE06": {"coupling_eV_per_u½Å": 0.0, "coupling_taken_at": "Ni_Ge(-1)", "Sommerfeld_factor_at_300_K": 28.0, "coefficient_at_300_K_cm³_per_s": 9.4e-16, "cross_section_cm²": {"150 K": 1.2e-22, "450 K": 1.3e-22}, "its_activation_energy_near_300_K_eV": 0.01}}, "agreement_between_methods": {"the_level_lies": {"in the gap's upper half": "HSE06 and r²SCAN", "in the gap's lower half": "DD-r²SCAN and HISS"}, "the_lower_barrier_on_the_curves_is": {"the electron's": "HSE06, DD-r²SCAN, HISS and r²SCAN"}, "the_electron's_capture_is": {"inverted": "HSE06, DD-r²SCAN and HISS", "not inverted": "r²SCAN"}, "the_hole's_capture_is": {"inverted": "HSE06, DD-r²SCAN, HISS and r²SCAN"}, "range_of_λ_among_the_hybrids_as_percent_of_its_mean": 12}, "atoms_in_HSE06": {"orbital_that_takes_the_carrier": "By Löwdin's projections at x = 0.5 and one k-point, which can make like atoms differ, it has 50% on Ni1 (mostly d), 11% on O1 (mostly p), 11% on O2 (mostly p), 10% on O3 (mostly p) and 10% on O4 (mostly p), and 1% on the half of the atoms that is furthest from the defect.", "bonds_and_near_distances_that_change_most_Å_from_-1_to_-2": ["O2–Ni1 1.882 → 1.990", "O1–Ni1 1.882 → 1.989", "O4–Ni1 1.883 → 1.990", "O3–Ni1 1.883 → 1.989", "Ge2–O2 1.880 → 1.811", "Ge1–O1 1.880 → 1.811"], "columns": "atom | place at x = 0, in Å from the defect's middle | move to x = 1, in Å | moments at x = 0 and 1, in μB | Bader charges likewise", "nearest_atoms": ["Ni1 | 0.00 0.00 0.00 | 0.00 0.00 0.00 | 0.88 1.71 | 1.59 1.38", "O1 | -0.85 0.85 1.44 | -0.04 0.04 0.10 | -0.01 0.04 | -1.23 -1.32", "O2 | 0.85 -0.85 -1.44 | 0.04 -0.04 -0.10 | -0.01 0.04 | -1.23 -1.32", "O3 | -0.85 0.85 -1.44 | -0.04 0.04 -0.10 | -0.01 0.04 | -1.23 -1.32", "O4 | 0.85 -0.85 1.44 | 0.04 -0.04 0.10 | -0.01 0.04 | -1.23 -1.32", "O5 | 1.41 1.41 0.00 | 0.01 0.01 0.00 | 0.06 0.03 | -1.28 -1.29", "O6 | -1.41 -1.41 0.00 | -0.01 -0.01 0.00 | 0.06 0.03 | -1.28 -1.29", "Ge1 | -2.18 2.18 1.43 | 0.01 -0.01 0.02 | 0.00 0.00 | 2.63 2.63", "Ge2 | 2.18 -2.18 -1.43 | -0.01 0.01 -0.02 | 0.00 0.00 | 2.63 2.63"]}, "curves_in_HSE06": {"columns": "x | Q in u½Å | the cell's energy in eV above its own minimum, of Ni_Ge(-1) | of Ni_Ge(-2). Brackets mark a point that the curve leaves out, as one charge's electrons are changing their state there or before it, and a dash one that wasn't obtained.", "points": ["-1.71 | -2.02 | 2.620 | –", "-1.28 | -1.51 | 1.416 | (3.969)", "-0.86 | -1.02 | 0.614 | 2.793", "-0.43 | -0.51 | 0.149 | 1.617", "0.00 | 0.00 | 0.000 | 0.771", "0.25 | 0.30 | 0.047 | 0.429", "0.50 | 0.59 | 0.186 | 0.188", "0.75 | 0.89 | 0.410 | 0.047", "1.00 | 1.18 | 0.714 | 0.000", "1.43 | 1.69 | 1.411 | 0.135", "1.92 | 2.26 | (2.269) | 0.592", "2.42 | 2.85 | – | 1.392", "2.96 | 3.49 | – | 2.591"]}, "host_crystal": {"primitive_cell_Å": ["0.0000 0.0000 2.8701", "4.4116 0.0000 0.0000", "0.0000 4.4116 0.0000"], "supercell_matrix": [[3, 0, 2], [-3, 2, 0], [-3, 0, 2]], "nearest_image_Å": 12.3, "means_over_directions_in_r²SCAN": {"optical_permittivity": 4.02, "static_permittivity": 13.1, "mean_longitudinal_optical_phonon_meV": 91}, "masses_of_one_band_and_valley_in_HSE06": {"electron": {"density_of_states": 0.27, "harmonic_mean": 0.27}, "hole": {"density_of_states": 1.3, "harmonic_mean": 1.3}}}, "notes_on_the_results": {"notes_with_values_in_HSE06_unless_they_name_another_method": ["At the other charge's structure Ni_Ge(-1) has a lower electronic state than the one whose values are given: by 0.16 eV in DD-r²SCAN (net spin 3 μB)."]}, "run_times": ["HSE06 relaxation and search for lower electronic states in our DFT code, 3 runs (144 atoms): 25 to 32 s each on one H100.", "HSE06 in our DFT code: both charges' relaxations, the points of both curves, and the searches for lower electronic states (144 atoms): 244 s on one H100.", "HSE06 relaxation of the perfect supercell, and band edges in the primitive cell, in our DFT code (144 atoms): 15 s on one H100.", "HSE06 electron–phonon couplings with the band edges in our DFT code (144 atoms): 136 s on one H100.", "DD-r²SCAN in our DFT code: both charges' relaxations, the points of both curves, and the searches for lower electronic states (144 atoms): 399 s on one H100.", "DD-r²SCAN relaxation of the perfect supercell, and band edges in the primitive cell, in our DFT code (144 atoms): 16 s on one H100.", "HISS in our DFT code: both charges' relaxations, the points of both curves, and the searches for lower electronic states (144 atoms): 317 s on one H100.", "HISS relaxation of the perfect supercell, and band edges in the primitive cell, in our DFT code (144 atoms): 26 s on one H100.", "r²SCAN in our DFT code: both charges' relaxations, the points of both curves, and the searches for lower electronic states (144 atoms): 776 s on 32 vCPUs (AMD EPYC 9755).", "r²SCAN relaxation of the perfect supercell, and band edges in the primitive cell, in our DFT code (144 atoms): 33 s on 32 vCPUs (Intel Xeon)."]}